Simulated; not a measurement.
{"material": "amorphous Si₆₅B₂₉Y₆ oxynitride with 38% N", "nominal_atomic_percent": {"B": 11.45, "N": 23.0, "O": 37.53, "Si": 25.66, "Y": 2.37}, "how_its_cells_were_made": "The learned potential PET-MAD-S 1.6 cooled 6 melts of about 100 atoms (starting temperature 3700 to 4100 K) at 100 to 110 K/ps, with its pressure corrected to DFT's, to 45% of their starting temperature, and then to 300 K in a few ps. VASP, in r²SCAN+rVV10 without spin, then relaxed each glass's atoms and volume at 0 K. Springs kept the hot anions from pairing. So fast a quench leaves more disorder than a real glass has, and the composition may really crystallise or unmix.", "cell": "Number 2 of 6. One cell's values scatter about the glass's.", "atoms_in_the_cell": {"B": 12, "N": 23, "O": 38, "Si": 25, "Y": 3}, "structure": {"method": "A learned potential's quench, last relaxed in r²SCAN+rVV10 by our DFT code.", "cubic_cell_side_angstrom": 10.686, "positions_angstrom": {"B": [[5.1, 6.0, 4.16], [8.76, 2.86, 7.47], [9.16, 7.22, 0.51], [0.64, 7.3, 5.18], [5.55, 10.61, 5.2], [1.99, 5.89, 6.26], [6.58, 6.32, 5.79], [8.15, 6.79, 9.05], [7.23, 0.5, 4.69], [3.56, 5.54, 10.01], [1.64, 10.32, 0.29], [3.75, 3.94, 4.4]], "N": [[1.34, 2.97, 7.57], [2.99, 5.14, 6.89], [5.92, 7.9, 1.13], [6.38, 1.94, 9.49], [7.31, 3.12, 7.04], [4.54, 6.35, 2.89], [5.83, 6.05, 6.98], [9.98, 2.0, 2.43], [0.41, 2.54, 10.19], [9.47, 3.96, 6.88], [6.87, 7.36, 9.2], [6.67, 0.26, 5.96], [8.64, 8.51, 0.16], [0.54, 3.04, 4.88], [8.44, 3.28, 0.37], [2.49, 4.69, 9.56], [4.03, 5.55, 0.68], [4.82, 4.78, 4.88], [8.92, 0.83, 0.04], [2.07, 1.35, 3.3], [4.67, 3.61, 7.77], [5.98, 0.24, 3.79], [9.33, 1.76, 8.07]], "O": [[10.05, 6.92, 1.45], [4.37, 2.06, 2.06], [4.45, 9.82, 5.49], [4.26, 6.39, 9.14], [0.13, 10.32, 3.87], [7.73, 5.67, 5.5], [10.48, 7.92, 6.04], [8.64, 6.11, 10.36], [3.34, 2.87, 5.16], [8.93, 10.06, 2.23], [2.54, 9.24, 7.34], [6.7, 5.25, 1.25], [1.77, 6.16, 2.04], [4.49, 0.26, 7.92], [10.39, 4.65, 2.74], [0.38, 8.43, 8.56], [2.42, 0.64, 0.81], [6.77, 1.45, 1.51], [0.36, 10.02, 0.64], [0.14, 7.0, 3.94], [6.8, 4.56, 9.35], [8.5, 0.78, 4.36], [3.03, 4.25, 3.29], [4.78, 10.34, 1.51], [5.94, 6.97, 4.71], [8.61, 3.56, 4.37], [8.79, 9.34, 7.54], [2.32, 9.62, 9.97], [9.08, 6.8, 8.1], [2.24, 3.21, 1.24], [2.62, 9.3, 3.47], [0.71, 5.4, 6.3], [6.45, 9.95, 9.94], [0.88, 0.37, 8.47], [2.0, 7.05, 5.5], [3.03, 2.32, 9.45], [1.91, 0.56, 5.53], [4.98, 8.45, 7.67]], "Si": [[6.85, 8.5, 10.53], [4.63, 4.89, 6.62], [7.47, 1.82, 0.09], [4.08, 9.65, 7.11], [5.46, 7.05, 8.3], [0.27, 1.87, 8.53], [1.73, 10.5, 4.02], [2.76, 1.83, 1.92], [9.84, 8.16, 7.5], [1.5, 9.58, 8.51], [7.64, 4.71, 0.05], [1.98, 3.24, 10.33], [9.82, 2.24, 0.65], [9.59, 0.46, 3.22], [6.23, 3.27, 8.4], [0.25, 6.16, 2.59], [8.16, 4.14, 5.85], [0.38, 3.82, 6.43], [5.5, 0.88, 2.28], [1.95, 2.06, 4.84], [3.21, 5.45, 2.18], [9.39, 9.99, 0.68], [5.45, 6.32, 1.34], [10.05, 3.3, 3.61], [2.9, 3.75, 8.1]], "Y": [[4.48, 0.57, 9.99], [4.68, 8.8, 3.05], [7.54, 0.26, 8.03]]}}, "density": {"method": "The volume that VASP's r²SCAN+rVV10 gave after the learned potential's quench.", "known_error": "It was 4% from the measured density (root mean square) in 45 oxide glasses and dense films.", "g_per_cm3": 2.76}, "thermal_conductivity": {"method": "Calculated by the harmonic theory of Allen and Feldman, in r²SCAN+rVV10 without spin, by our plane-wave PAW DFT code. That relaxed the cell's atoms again at its volume, to 0.003 eV/Å, and found its force constants by perturbation theory, at 500 eV and Γ. They were interpolated to 4×4×4 wavevectors, with the long-ranged forces of the Born charges. A mode's diffusivity sums its couplings to the others by the heat flux, and we gave that sum's delta function a Gaussian's standard deviation of 1.7 meV, which is four spacings of the lower half of the modes. The modes have Bose–Einstein statistics, and the structure is frozen at every temperature. Anharmonicity, the long free paths of sound waves, any electrons' heat and a film's interfaces are left out.", "known_error": "It usually reads low, and it failed its check on films. For about 55 bulk oxide glasses at room temperature, it gave a median 0.8 of the measured value, and 0.65 to 1.1 for eight in ten. About a quarter of those were measured as diffusivities, which we multiplied by our own heat capacities. For 19 oxide and nitride films the median was 0.8 too, but that range was 0.5 to 1.6, and it predicted the changes between one laboratory's films no better than assuming none. In–Zn and In–Ga–Zn oxides read 0.45 to 0.75, and no oxide of Hf or Zr could be checked. Other temperatures are nearly unchecked, and the cold values can be much lower still, as Si₃N₄'s was at 100 K.", "at_300_k_w_per_m_k": 0.896, "along_x_y_and_z_at_300_k_w_per_m_k": [1.06, 0.718, 0.91], "by_temperature_w_per_m_k": {"100 K": 0.382, "150 K": 0.567, "200 K": 0.708, "250 K": 0.815, "300 K": 0.896, "400 K": 1.01, "500 K": 1.08, "600 K": 1.13}}, "dielectric_response": {"method": "Perturbation theory in r²SCAN+rVV10 by our DFT code, on a shifted 2×2×2 mesh, with the ions' part from the harmonic modes at Γ. One soft mode can dominate that part in a cell.", "known_error": "These weren't themselves checked against measurements. In 356 oxide cells both constants were a median 2% above those of a method in VASP, whose static constant erred by about 25% against measured oxides. That one was 1.6 to 1.8 times too high for five of nine films with much La or Zr, and only 0.4 to 0.6 of the four highest measured constants, those of Nb₂O₅, SrTa₂O₆, LaLuO₃ and a bismuth borate.", "electronic_dielectric_constant": 2.96, "static_dielectric_constant": 6.28, "mean_born_charges_e": {"B": 2.14, "N": -2.16, "O": -1.81, "Si": 3.28, "Y": 3.67}}, "run_times": ["r²SCAN+rVV10 relaxation, perturbation theory with a field and Allen–Feldman sums in our DFT code (101 atoms): 427 s on 16 vCPUs (AMD EPYC)."]}